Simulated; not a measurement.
{"material": "A free film of polar orthorhombic (Pca2₁) Hf0.5Zr0.5O2 with (011) faces, 4 layers of cations thick, at its crystal's own lattice, bare", "series": ["A free film of polar orthorhombic (Pca2₁) Hf0.5Zr0.5O2 with (011) faces, at its crystal's own lattice, bare. What changes is the thickness.", "A free film of a compound in the phase polar orthorhombic (Pca2₁) with (011) faces, 4 layers of cations thick, at its crystal's own lattice, bare. What changes is the compound.", "A free film of Hf0.5Zr0.5O2 with faces that come from the fluorite cube's {110}, 4 layers of cations thick, at its crystal's own lattice, bare. What changes is the phase and its face.", "A free film of polar orthorhombic (Pca2₁) Hf0.5Zr0.5O2 with (011) faces, 4 layers of cations thick, at its crystal's own lattice. What changes is what cancels the polarisation's bound charge."], "method": "Plane-wave PAW DFT in VASP 6.6.1, with static nuclei and a 600 eV cutoff, on a neutral periodic film of Zr4Hf4O16 with 14 Å of vacuum and a dipole correction. It was cut from the crystal's r²SCAN+rVV10 structure (indexed on a cell of 5.248, 5.039 and 5.061 Å at 90.0°, 90.2° and 90.0°), with a face of 5.248 × 7.142 Å at 89.9°. Hf and Zr fill alternate planes, which cross the film. Energies are on a 2×1 k-mesh that is shifted off Γ. Levels are on a 2×2 one with Γ, which can miss a band's edge, and so are HSE06's energies, as differences from r²SCAN+rVV10's. One-shot HSE06 is HSE06's energy and levels on r²SCAN+rVV10's orbitals, without self-consistency. There is no vibrational energy, substrate or electrode. The learned potential PET-MAD, with an electrostatic term of ours, relaxed 948 arrangements of a face on 2 cuts between the layers of cations, with the inside held, and then 55 whole films. It also relaxed 8 starts made from the forms that like films take at another thickness or strain, in a smaller cell or in a like compound, or from its own with Hf and Zr exchanged. With steps from PET-MAD, r²SCAN+rVV10 relaxed 4 structures, and this is the lowest that keeps the phase. The others ended -2.44, -2.44 and -2.44 eV from it. One that only DFT keeps may have little or no barrier against leaving its phase. No larger cell was searched, and no other phase unless this film or a like one fell into it. Every atom was free, with no symmetry. The other functionals' values are single points on that structure and on its crystal's. By our own marks, a film keeps its phase if at most a twentieth of its middle layers' bonds break, as few are new, and as vectors they lie within 0.35 Å of the crystal's on average. A bond that moves by over 1.2 Å counts as broken.", "known_errors": ["r²SCAN+rVV10's bare surface energies, as means over Wulff shapes, against 17 measured on oxides, nearly all by calorimetry on powders: 28% off on average (our mark is 25%), and 7 are too large in size; the changes between them are 79% off (mark 50%), and 37 of 49 go the right way. This missed our marks. The measurements disagree too: monoclinic ZrO2 has 3.45 J/m² by its heat of solution (Radha et al., 2009), and 1.93 by that of adsorbing water (Drazin and Castro, 2015).", "r²SCAN+rVV10's shifts of the outer atoms, against 18 from diffraction on TiO2, Al2O3, MgO and ZnO: 64% off on average (our mark is 40%), and 12 are too large in size; 16 of 18 have the right sign. This missed our marks.", "The crystals' ionisation energies in HSE06, one-shot or self-consistent, against 9 from photoemission on oxides and GaN: 7% off on average (our mark is 10%), and 3 are too large in size; the changes between them are 71% off (mark 50%), and 24 of 27 go the right way. This missed our marks.", "A search with twice the effort, from another seed, found a lower form, by over 0.02 J/m², in 0 of 40 bare films that keep their phase. The largest gain was 0.00 J/m², or 0% of their mean surface energy.", "The records give the forms so found, but a film with no such start may have missed as much.", "In PBEsol, Quantum ESPRESSO's energies for each area differ from VASP's by 1.1% on average, in 82 of our bare films.", "On average over the 306 of our bare Hf0.5Zr0.5O2 films that had both, one-shot HSE06 differs from self-consistent HSE06 by 0.2% in the energy for each area, +0.05 eV (+0.6%) in the ionisation energy and +0.13 eV (+2.4%) in the gap."], "doubts": ["Some of these results are doubtful; see the notes after them."], "thickness_at_the_crystal's_density_nm": 0.71, "r²SCAN+rVV10_phase": "Of the 31 bonds that its middle has as cut, it has broken 0, and it has made 0 new. As vectors they lie 0.34 Å from the crystal's. The coordination there is 6.1. So it keeps its phase. It is only metastable, as another film that was found lies 2.44 eV a cell (305 meV per cation) lower in r²SCAN+rVV10, at the same lattice. Of the 31 bonds that that one's middle has as cut, it has broken 4, and it has made 3 new. As vectors they lie 0.76 Å from the crystal's. The coordination there is 6.5. So it has left its phase, as it was cut.", "energies": {"about": "The film's energy over that of its crystal, for the area of its two faces, so it's their mean.", "excess_energy_J_per_m2": {"r²SCAN+rVV10": 2.024, "r²SCAN": 1.778, "PBEsol": 1.67, "LDA": 1.92, "one-shot HSE06": 1.646, "HSE06": 1.643, "spread_as_percent_of_the_main_value": 19}, "the_compound's_usual_phase": "monoclinic (P2₁/c)", "the_film's_energy_over_that_phase's_crystal_meV_per_cation": {"r²SCAN+rVV10": 1222.2, "r²SCAN": 1094.6, "PBEsol": 1031.8, "LDA": 1166.2, "one-shot HSE06": 1028.6, "HSE06": 1027.4}, "its_own_crystal's_part_of_that_meV_per_cation": {"r²SCAN+rVV10": 38.7, "r²SCAN": 54.6, "PBEsol": 55.2, "LDA": 43.3, "one-shot HSE06": 66.1, "HSE06": 66.5}}, "r²SCAN+rVV10_stress": {"about": "The film's stress beyond its crystal's, as the mean of its two faces. It's positive where a face would shrink, and x is along the cell's first axis.", "excess_stress_N_per_m": {"xx": -1.45, "yy": 4.3, "xy": 1.4}}, "r²SCAN+rVV10_polarisation": {"the_crystal's_bound_charge_by_formal_charges": "0.91 e on each face of the cell (39 μC/cm²), positive on the bottom", "cations'_mean_shift_against_the_anions_along_x_y_and_the_normal_A": {"in_the_crystal": [0.016, 0.204, -0.203], "in_the_film's_middle": [-0.012, 0.178, -0.015]}, "about_that_shift": "The film's is the crystal's, plus the mean change in each middle cation's offset from the centre of the 8 anions that are its nearest in the unstrained crystal.", "that_shift_in_the_middle_along_the_crystal's_as_percent_of_it": 47}, "levels_eV": {"the_top's_vacuum_over_the_bottom's": {"r²SCAN+rVV10": 0.5, "r²SCAN": 0.5, "PBEsol": 0.45, "LDA": 0.45, "HSE06": 0.54}, "about_the_edges": "Against the vacuum beside each face. The film's own edges are its last filled and first empty levels, wherever in the film they lie. The crystal's edges are those of the bulk, placed by the mean potential at the middle layers' cations, so they leave out surface states and confinement.", "the_film's_own_edges": {"r²SCAN+rVV10": {"top": {"ionisation_energy": 6.32, "electron_affinity": 2.28}, "bottom": {"ionisation_energy": 5.82, "electron_affinity": 1.78}, "gap": 4.04}, "one-shot HSE06": {"top": {"ionisation_energy": 7.07, "electron_affinity": 1.95}, "bottom": {"ionisation_energy": 6.57, "electron_affinity": 1.45}, "gap": 5.12}, "HSE06": {"top": {"ionisation_energy": 7.01, "electron_affinity": 2.07}, "bottom": {"ionisation_energy": 6.47, "electron_affinity": 1.53}, "gap": 4.95}}, "the_crystal's_edges": {"r²SCAN+rVV10": {"top": {"ionisation_energy": 6.76, "electron_affinity": 2.19}, "bottom": {"ionisation_energy": 6.26, "electron_affinity": 1.69}, "gap": 4.58}, "one-shot HSE06": {"top": {"ionisation_energy": 7.52, "electron_affinity": 1.72}, "bottom": {"ionisation_energy": 7.02, "electron_affinity": 1.22}, "gap": 5.79}, "HSE06": {"top": {"ionisation_energy": 7.49, "electron_affinity": 1.78}, "bottom": {"ionisation_energy": 6.95, "electron_affinity": 1.24}, "gap": 5.71}}}, "r²SCAN+rVV10_structure": {"about": "Coordinations are Hoppe's effective ones, with their weighted bond lengths. An anion's charge is Bader's, with its hydrogens'. A face's anions are those down to 1.2 Å under its outer layer of cations.", "space_group_within_0.05_A": "P1", "its_cut_leaves_two_like_faces": false, "the_crystal": {"coordination": 6.8, "bond_A": 2.139, "bader_charge_e": 2.67, "anions": ["4 O on 3 cations at 2.11 Å, -1.33 e", "4 O on 4 cations at 2.18 Å, -1.34 e"]}, "layers_of_cations_from_the_top": {"coordination": [5.3, 6.1, 6.1, 4.7], "bond_A": [2.084, 2.121, 2.116, 2.042], "bader_charge_e": [2.61, 2.64, 2.64, 2.57]}, "spacings_between_them_A": [1.468, 2.016, 1.609], "their_changes_from_the_crystal's_percent": [-17.4, 12.4, -9.5], "each_face's_anions_and_any_foreign_ones_inside": {"top": ["2 O on 2 cations at 2.01 Å, -1.24 e", "3 O on 3 cations at 2.12 Å, -1.32 e"], "bottom": ["2 O on 2 cations at 2.00 Å, -1.26 e", "2 O on 3 cations at 2.14 Å, -1.33 e"]}, "cell_A": [[5.248, 0.0, 0.0], [0.018, 7.142, 0.0], [0.0, 0.0, 20.6]], "fractional_positions": {"O": "0.3968 0.9777 0.6606; 0.2586 0.5070 0.6376; 0.8575 0.8624 0.6295; 0.7282 0.4595 0.6254; 0.1384 0.2184 0.5675; 0.6258 0.1456 0.5527; 0.2399 0.7625 0.5458; 0.7279 0.7027 0.5280; 0.3309 0.4705 0.4862; 0.8548 0.3772 0.4685; 0.7433 0.9825 0.4512; 0.2496 0.9917 0.4469; 0.1755 0.6764 0.3806; 0.5524 0.3281 0.3728; 0.7048 0.7070 0.3711; 0.0145 0.1772 0.3394", "Zr": "0.4446 0.2395 0.6300; 0.9514 0.9704 0.5477; 0.4588 0.7295 0.4495; 0.9046 0.4313 0.3756", "Hf": "0.5139 0.7287 0.6188; 0.0129 0.5019 0.5585; 0.4948 0.2288 0.4610; 0.9750 0.9257 0.3788"}}, "notes_on_the_results": {"doubts": ["By formal charges, the crystal's polarisation and any moved ions leave over 11 μC/cm² on each face. So its energy and stress include those of the field and the changed polarisation throughout it, and aren't its faces' own.", "Any faces with which it leaves its phase are passed over, so its faces needn't be those that it has at other thicknesses.", "No barrier towards the lower film was calculated, so this one may only rest on a shoulder on the way there."]}, "run_times": ["a crystal's r²SCAN+rVV10 relaxation in VASP, with steps from PET-MAD, 5 runs (12 to 24 atoms): 246 to 776 s each on 16 vCPUs (AMD EPYC, Intel Xeon).", "a search of the faces with the learned potential PET-MAD, 2 runs (24 atoms): 256 to 758 s each on 16 vCPUs (Intel Xeon).", "a film's r²SCAN+rVV10 relaxation in VASP, with steps from PET-MAD, 6 runs (24 atoms): 312 to 2,205 s each on 8 vCPUs (AMD EPYC).", "relaxations with the learned potential PET-MAD (24 atoms): 55 s on 8 vCPUs (AMD EPYC).", "a film's single points in VASP, in r²SCAN+rVV10, r²SCAN, PBEsol and the LDA, with Bader's charges by critic2 (24 atoms): 496 s on 8 vCPUs (AMD EPYC).", "a film's one-shot HSE06 single point in VASP, after one in r²SCAN+rVV10 (24 atoms): 244 s on 16 vCPUs (AMD EPYC).", "a film's HSE06 single point in VASP, after one in r²SCAN+rVV10 (24 atoms): 1,137 s on 16 vCPUs (AMD EPYC).", "a crystal's single points in VASP, in r²SCAN+rVV10, r²SCAN, PBEsol and the LDA, with Bader's charges by critic2 (12 atoms): 135 s on 8 vCPUs (AMD EPYC).", "a crystal's one-shot HSE06 single point in VASP, after one in r²SCAN+rVV10, 3 runs (12 atoms): 174 to 210 s each on 8 vCPUs (AMD EPYC).", "a crystal's HSE06 single point in VASP, after one in r²SCAN+rVV10, 3 runs (12 atoms): 929 to 1,441 s each on 32 vCPUs (AMD EPYC).", "a crystal's single points in VASP, in r²SCAN+rVV10, r²SCAN, PBEsol and the LDA, with Bader's charges by critic2, 2 runs (12 atoms): 169 to 322 s each on 16 vCPUs (AMD EPYC)."]}